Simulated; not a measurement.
{"formula": "Hf3V8Mo", "space_group": "R3m", "property": "Bader charges", "method": {"name": "r²SCAN, with Bader's analysis of the density", "program": "our DFT code", "known_error": "In our tests on over 100 crystals, our DFT code's and VASP's mean charges of an element differed by 0.01 e in the median, and by about 0.3 e at most, in perchlorates, where our DFT code's match a calculation with all the electrons."}, "notes": ["Sites are numbered by element in the order of the structure's list, and are given only where an element's atoms differ by 0.05 e or more.", "A Bader charge is not an oxidation state: in a salt it's usually smaller, and in an alloy it also counts how the atoms share the space.", "Our own script averages the atoms' charges, and gives any maximum of the density on a bond between two like atoms of a non-metal or metalloid to those atoms.", "Electrons between the atoms, as in an electride, count as an atom's unless the density has a maximum there.", "The values leave out spin–orbit coupling.", "The remaining notes are on the crystal's structure and ground state.", "A non-collinear magnetic order, of which none was calculated, may be lower.", "r²SCAN can give a metal moments that are too large, or that the real one lacks, and can choose the wrong order."], "structure": {"cell": {"a": 5.08, "c": 25.276}, "sites": [["Hf", "3a", 0, 0, 0], ["Hf", "3a", 0, 0, 0.1262], ["Hf", "3a", 0, 0, 0.5041], ["V", "3a", 0, 0, 0.3133], ["V", "3a", 0, 0, 0.8151], ["V", "9b", 0.1647, 0.8353, 0.9003], ["V", "9b", 0.1682, 0.8318, 0.3942], ["Mo", "3a", 0, 0, 0.6271]], "relaxed_in": "r²SCAN", "starting_structure": "a calculated one from the Alexandria database"}, "values": {"mean_charges_e": {"Hf": 1.01, "V": -0.29, "Mo": -0.71}, "charges_of_unlike_sites_e": {"Hf1": 1.12, "Hf2": 0.92, "Hf3": 0.99, "V1": -0.14, "V2": -0.46, "V3": -0.23, "V4": -0.35}, "mean_basin_volumes_Å3": {"Hf": 15.9, "V": 15.0, "Mo": 20.9}}, "ground_state": {"method": "r²SCAN", "program": "our DFT code", "energy_above_hull_meV_per_atom": 63, "magnetic_order": "ferromagnetic"}, "run_times": {"this_property": ["Our DFT code, r²SCAN single point with Bader charges (12 atoms, 512 k-points, spin-polarised): 1.8 min on 16 vCPUs (Intel Xeon)."]}}